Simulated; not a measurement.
{"material": "amorphous Si₆₁Ba₂₆La₁₃ oxynitride with 13% N", "family": "silicate glasses and oxynitrides", "design": {"base": "Si", "second": "Ba", "second_percent": 26, "third": "La", "third_percent": 13, "fourth": null, "fourth_percent": 0, "nitrogen": 13}, "nominal_atomic_percent": {"Ba": 10.11, "La": 5.05, "N": 7.95, "O": 53.18, "Si": 23.71}, "method": "One cell of this glass, which learned potentials quenched from the melt and DFT then relaxed. One cell's values scatter about the glass's. Springs kept the hot anions from pairing. So fast a quench leaves more disorder than a real glass has, and the composition may really crystallise or unmix. VASP then calculated the cells in r²SCAN+rVV10 at one k-point, without spin. A cell counts as relaxed if no force is over 0.15 eV/Å. A learned potential proposes how the ions follow a strain or a field, and directions in which it slides are pinned. That can leave one cell's modulus a fifth too high. The moduli are Voigt's averages, an upper bound. Neighbours are counted within 1.32 times the cation's usual distance to its three nearest anions, and their means are over the cations. The mean bond length averages each kind of bond's median. The formation energy is from the elements' crystals and molecules, whose runs had their own cutoff and k-meshes, with no correction. The electrons' responses are plain r²SCAN's. The spectrum is of independent electrons on a finer mesh, with the empty bands raised by HSE06's shift. Tauc's line is fitted where α is 30,000 to 200,000 per cm, and no gap is given where it ends well below the cells' lowest transitions. The index is at 633 nm, from ε∞ in a finite field, with that spectrum's dispersion.", "check_against_measurements": {"summary": "Against measurements on dense films and bulk glasses of oxides and oxynitrides, this method's mean error, and its root-mean-square error in a change, were: density 1% low and 5% (45 cases); Young's modulus 18% low and 21% (29 cases); index 1% high and 3% (34 cases); dielectric constant κ 3% low and 37% (76 cases); Tauc gap 13% low and 23% (31 cases, and 1 with no value). Over amorphous materials of all sorts, they were 1% high and 2% for 50 bond lengths, and 1% high and 13% for 53 coordination numbers. No formation energy or thermal conductivity was compared.", "properties": {"density": {"bar": "met", "least_change_taken_as_resolved": "12%"}, "Young's modulus": {"bar": "missed, with an error in a change of 21% (23% among films), against a bar of 11% and 64% for predicting no change", "least_change_taken_as_resolved": "26%"}, "refractive index": {"bar": "missed, with an error in a change of 4.1% among films, against a bar of 3.5% and 19% for predicting no change", "least_change_taken_as_resolved": "7%"}, "dielectric constant κ": {"bar": "missed, with an error in a change of 37% (45% among films), against a bar of 15% and 90% for predicting no change", "least_change_taken_as_resolved": "57%"}, "Tauc gap": {"bar": "missed, with an error in a change of 23%, against a bar of 9% and 39% for predicting no change", "least_change_taken_as_resolved": "26%"}, "mean bond length": {"bar": "missed, with an error in a change of 2.7% among films, against a bar of 2% and 22% for predicting no change", "least_change_taken_as_resolved": "4%"}, "mean coordination number": {"bar": "missed, with an error in a change of 13% (15% among films), against a bar of 10% and 69% for predicting no change", "least_change_taken_as_resolved": "17%"}}}, "atoms_in_the_cell": {"Ba": 11, "La": 5, "N": 9, "O": 55, "Si": 25}, "density_g_per_cm3": 4.046, "youngs_modulus_gpa": 67.251, "mean_coordination": 5.195, "mean_bond_length_angstrom": 2.215, "formation_energy_ev_per_atom": -2.933, "bulk_modulus_gpa": 52.532, "shear_modulus_gpa": 26.134, "failures": [], "structure_from_the_learned_potential": {"cubic_cell_side_angstrom": 11.771, "positions_angstrom": {"Ba": [[3.057, 3.597, 9.985], [9.386, 3.764, 4.046], [6.875, 1.947, 9.802], [1.8, 10.377, 2.876], [11.134, 8.027, 0.105], [7.166, 6.263, 6.36], [8.206, 0.148, 5.621], [2.528, 5.125, 5.209], [5.418, 8.507, 10.79], [3.681, 0.602, 6.591], [0.645, 6.708, 8.773]], "La": [[10.62, 3.494, 10.796], [5.979, 0.56, 1.96], [11.419, 0.159, 11.692], [7.813, 6.593, 1.919], [0.182, 10.394, 6.662]], "N": [[7.16, 5.229, 3.686], [9.541, 7.362, 5.12], [10.541, 0.638, 7.218], [9.638, 5.203, 9.226], [2.607, 2.471, 5.067], [1.006, 11.109, 9.627], [7.012, 6.369, 9.568], [3.307, 0.989, 9.376], [6.98, 9.889, 1.205]], "O": [[8.081, 0.448, 0.341], [9.811, 10.372, 8.718], [6.227, 8.286, 3.345], [4.786, 9.189, 7.775], [1.075, 3.666, 1.091], [0.635, 5.488, 11.208], [4.477, 8.307, 5.319], [3.075, 5.406, 0.62], [3.589, 8.717, 2.859], [7.902, 1.984, 2.398], [10.298, 1.942, 1.06], [4.757, 3.734, 4.262], [2.591, 9.942, 6.354], [4.4, 6.248, 9.291], [0.944, 6.239, 2.01], [8.955, 6.455, 11.558], [8.795, 4.093, 6.665], [3.42, 10.355, 10.791], [0.083, 7.997, 6.503], [8.65, 8.847, 3.051], [7.321, 9.391, 8.152], [1.573, 8.444, 10.22], [5.499, 6.793, 0.89], [1.011, 0.249, 4.988], [1.095, 10.065, 0.368], [4.641, 1.1, 3.779], [0.533, 2.461, 3.352], [10.916, 5.578, 6.838], [4.713, 5.739, 6.616], [6.925, 10.907, 3.663], [4.561, 6.272, 3.659], [5.684, 3.941, 8.778], [5.497, 11.089, 9.327], [5.986, 11.251, 6.657], [2.94, 7.49, 7.361], [10.318, 10.06, 4.835], [3.051, 2.727, 2.418], [0.105, 6.108, 4.527], [5.258, 4.691, 11.125], [11.739, 2.607, 5.788], [1.222, 1.498, 7.83], [9.793, 10.218, 0.551], [8.361, 3.068, 11.657], [0.88, 2.004, 10.349], [8.048, 0.462, 8.181], [9.949, 1.112, 9.929], [7.902, 9.985, 10.539], [10.134, 5.765, 2.444], [5.235, 4.406, 1.894], [9.242, 7.925, 9.405], [11.175, 8.172, 3.037], [5.029, 0.624, 11.528], [1.376, 0.923, 1.406], [2.482, 5.056, 7.936], [10.957, 3.281, 8.157]], "Si": [[8.684, 1.921, 0.977], [8.242, 10.537, 0.29], [4.244, 11.713, 10.288], [4.741, 5.401, 0.726], [11.505, 1.987, 7.287], [4.644, 7.935, 3.721], [9.59, 0.298, 8.576], [10.97, 6.849, 5.797], [11.421, 6.522, 3.008], [5.77, 5.286, 9.626], [3.731, 6.083, 7.799], [7.16, 9.562, 2.845], [9.896, 8.674, 4.131], [5.561, 4.913, 3.438], [5.966, 10.326, 7.93], [1.453, 5.237, 0.795], [1.788, 9.968, 10.636], [9.923, 4.541, 7.699], [8.589, 9.401, 9.187], [3.783, 2.456, 3.876], [1.497, 2.377, 2.022], [3.66, 8.782, 6.647], [8.632, 6.384, 9.955], [1.071, 1.86, 4.801], [1.606, 0.892, 9.36]]}}, "structure_relaxed_by_dft": {"cubic_cell_side_angstrom": 11.711, "positions_angstrom": {"Ba": [[3.044, 3.571, 9.942], [9.417, 3.741, 4.056], [6.888, 1.972, 9.786], [1.706, 10.286, 2.896], [11.086, 7.968, 0.109], [7.141, 6.245, 6.338], [8.165, 0.243, 5.531], [2.516, 5.129, 5.149], [5.374, 8.467, 10.731], [3.651, 0.591, 6.534], [0.634, 6.642, 8.728]], "La": [[10.589, 3.496, 10.773], [5.942, 0.565, 1.956], [11.365, 0.142, 11.631], [7.776, 6.502, 1.917], [0.171, 10.352, 6.667]], "N": [[7.155, 5.178, 3.716], [9.475, 7.343, 5.085], [10.47, 0.663, 7.183], [9.567, 5.156, 9.207], [2.569, 2.485, 5.051], [1.006, 11.035, 9.538], [6.961, 6.358, 9.505], [3.303, 0.998, 9.302], [6.92, 9.841, 1.181]], "O": [[8.046, 0.459, 0.353], [9.786, 10.327, 8.673], [6.198, 8.222, 3.326], [4.76, 9.171, 7.73], [1.03, 3.639, 1.053], [0.634, 5.49, 11.153], [4.448, 8.252, 5.287], [3.079, 5.338, 0.621], [3.552, 8.65, 2.824], [7.901, 1.95, 2.456], [10.281, 1.917, 1.095], [4.745, 3.686, 4.263], [2.555, 9.886, 6.303], [4.354, 6.19, 9.257], [0.982, 6.195, 2.029], [8.908, 6.454, 11.503], [8.731, 4.005, 6.654], [3.417, 10.318, 10.718], [0.08, 7.957, 6.494], [8.615, 8.81, 3.001], [7.299, 9.341, 8.07], [1.606, 8.373, 10.139], [5.48, 6.749, 0.881], [0.965, 0.268, 4.961], [1.086, 9.997, 0.342], [4.547, 1.06, 3.738], [0.489, 2.479, 3.331], [10.802, 5.556, 6.813], [4.697, 5.705, 6.574], [6.868, 10.835, 3.653], [4.542, 6.212, 3.638], [5.655, 3.907, 8.703], [5.503, 11.061, 9.265], [5.965, 11.212, 6.57], [2.919, 7.447, 7.332], [10.266, 10.038, 4.801], [3.002, 2.78, 2.412], [0.084, 6.069, 4.522], [5.257, 4.628, 11.065], [11.649, 2.64, 5.759], [1.223, 1.503, 7.771], [9.745, 10.157, 0.543], [8.335, 3.09, 11.673], [0.872, 1.983, 10.299], [7.976, 0.439, 8.135], [9.864, 1.121, 9.895], [7.863, 9.939, 10.465], [10.111, 5.725, 2.403], [5.259, 4.355, 1.894], [9.21, 7.876, 9.33], [11.137, 8.141, 3.024], [5.02, 0.652, 11.466], [1.383, 0.9, 1.422], [2.455, 4.997, 7.872], [10.926, 3.286, 8.152]], "Si": [[8.665, 1.909, 1.024], [8.19, 10.485, 0.282], [4.245, 11.676, 10.218], [4.744, 5.343, 0.727], [11.445, 2.001, 7.256], [4.617, 7.876, 3.692], [9.523, 0.308, 8.532], [10.889, 6.824, 5.781], [11.379, 6.491, 2.996], [5.743, 5.246, 9.565], [3.703, 6.033, 7.755], [7.115, 9.502, 2.815], [9.84, 8.654, 4.098], [5.56, 4.86, 3.45], [5.96, 10.304, 7.862], [1.458, 5.206, 0.792], [1.794, 9.903, 10.552], [9.847, 4.498, 7.684], [8.556, 9.353, 9.117], [3.736, 2.445, 3.856], [1.463, 2.37, 2.008], [3.636, 8.737, 6.613], [8.578, 6.358, 9.904], [1.037, 1.876, 4.779], [1.607, 0.883, 9.295]]}}, "run_times": ["melt and quench on the learned potential PET-MAD-S 1.6 (with VASP's single points, to correct its pressure), 6 runs (98 to 105 atoms): 3,929 to 4,624 s each on 4 vCPUs (Intel Xeon).", "r²SCAN+rVV10 relaxation in VASP, 6 runs (98 to 105 atoms): 547 to 5,427 s each on 16 vCPUs (AMD EPYC, Intel Xeon).", "r²SCAN response to a field in VASP, 4 runs (98 to 103 atoms): 2,306 to 3,253 s each on 16 vCPUs (AMD EPYC).", "r²SCAN+rVV10 force constants in VASP, 4 runs (98 to 103 atoms): 709 to 1,136 s each on 16 vCPUs (AMD EPYC, Intel Xeon).", "r²SCAN+rVV10 elastic constants in VASP, 6 runs (98 to 105 atoms): 832 to 2,032 s each on 16 vCPUs (AMD EPYC, Intel Xeon).", "HSE06 levels in VASP, 4 runs (98 to 103 atoms): 182 to 338 s each on 16 vCPUs (AMD EPYC, Intel Xeon).", "r²SCAN optical spectrum in VASP, 4 runs (98 to 103 atoms): 693 to 1,258 s each on 16 vCPUs (AMD EPYC, Intel Xeon).", "r²SCAN response to a field in VASP (again, by damped steps, as the Born charges had missed their sum rule) (98 atoms): 1,261 s on 16 vCPUs (Intel Xeon)."]}